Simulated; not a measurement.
{"formula": "ZnF6", "space_group": "P-1", "property": "band gap", "method": {"name": "HSE06, without phonons or spin–orbit coupling, but for the values that name the coupling", "program": "dft", "known_error": "In our tests on 31 oxides and halides of Zn, Cd, Ga, In, Ge, Sn or Sb, HSE06's gap was nearly always narrower than the measured one, by 0.55 eV on average."}, "notes": ["Coordinates of k are in the reciprocal axes of the conventional cell."], "structure": {"cell": {"a": 2.973, "b": 5.263, "c": 5.684, "alpha": 98.42, "beta": 95.73, "gamma": 88.01}, "sites": [["Zn", "1a", 0, 0, 0], ["F", "2i", 0.0073, 0.6518, 0.2012], ["F", "2i", 0.2021, 0.7259, 0.4423], ["F", "2i", 0.4742, 0.839, 0.812]], "relaxed_in": "r²SCAN+rVV10", "starting_structure": "a calculated one from the Alexandria database"}, "values": {"band_gap_eV": 3.7, "gap_type": "direct", "valence_top_at": "zone-boundary point k = (0, 0, 0.5)", "conduction_bottom_at": "zone-boundary point k = (0, 0, 0.5)", "least_direct_gap_eV": 3.7, "band_gap_with_spin_orbit_eV": 3.7}, "ground_state": {"method": "r²SCAN+rVV10", "program": "dft", "energy_above_hull_meV_per_atom": 125, "band_gap_eV": 1.75, "magnetic_order": "none"}, "notes_on_the_results": {"notes": ["The valence bands are as high at the zone-boundary point k = (0, 0.5, 0), to within 0.01 eV.", "Spin–orbit coupling doesn't change the gap in r²SCAN on this structure, and so is taken not to change HSE06's."]}, "run_times": {"this_property": ["HSE06 single point with band energies (7 atoms, 120 k-points, bands at 6 k-points): 11 s on 16 vCPUs (AMD EPYC).", "r²SCAN single point, 2 runs (7 atoms): 6 s (112 k-points) and 13 s (448 k-points) on 4 vCPUs (AMD EPYC).", "r²SCAN single point with band energies, 2 runs (7 atoms, 112 k-points): 5 s (bands at 59 k-points) and 13 s (bands at 293 k-points) on 4 vCPUs (AMD EPYC).", "r²SCAN+SOC single point with band energies (7 atoms, 112 k-points, with a search for the band edges over many further k-points): 7 s on 16 vCPUs (AMD EPYC).", "Together these used 7.3 vCPU-minutes.", "Of these, the runs added for a study of the band edges with spin–orbit coupling (methods run: r²SCAN, r²SCAN+SOC) used 4.3 vCPU-minutes.", "A calculation may also rest on runs that weren't added for it."]}}